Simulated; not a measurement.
{"formula": "Bi3O5", "space_group": "P-1", "property": "relaxed structure and formation energy", "method": {"name": "r²SCAN", "program": "dft", "known_error": "On oxides and halides in our tests, it missed measured formation enthalpies by 0.07 eV per atom and volumes by 1% on average. Its competing phases and elements may have used any of our builds. Put on one zero, their energies agreed within 0.13 meV per atom in nine of ten, but about one magnetic run in fifty ended in another state."}, "notes": ["A learned potential took the relaxation's first steps, and DFT finished it. No distortion of lower symmetry was looked for, except any that an order of spins or orbitals brings, so the crystal may be unstable against one.", "The values with spin–orbit coupling rest on a further run, with no atom moved. All the others leave it out. In our tests on four compounds of Pb, formation energies lay 0.12 eV per atom below measured enthalpies on average without the coupling, and 0.03 below with it.", "The hull is built from a list of measured and predicted phases of these elements, in the same method. Most of those were relaxed by a learned potential and then loosely by DFT, which in a few left the potential's cell as it was.", "Without spin–orbit coupling, which lowers free atoms of Tl, Pb, Bi and Po, the cohesive energy is too high.", "A label such as Bi1 counts that element's sites, in the structure's order.", "The formation energy is relative to rhombohedral Bi and O₂ molecules.", "The gap in r²SCAN is typically 20 to 30% too narrow, by our tests."], "values": {"formation_energy_eV_per_atom": -1.159, "energy_above_hull_meV_per_atom": 64, "cohesive_energy_eV_per_atom": 3.79, "band_gap_eV": 1.52, "gap_is_direct": false, "least_direct_gap_eV": 1.64, "density_g_per_cm3": 8.77, "volume_Å3_per_atom": 16.73, "magnetic_order": "none", "formation_energy_with_spin_orbit_eV_per_atom": -0.985, "band_gap_with_spin_orbit_eV": 1.47, "least_direct_gap_with_spin_orbit_eV": 1.6, "dimensions_of_bonding": 3, "is_polar": false, "nearest_neighbours_Å": {"Bi–O": 2.05}, "neighbours": {"Bi1": "6 O (2 at 2.05, 2 at 2.15 and 2 at 2.17 Å) [BiO₆ octahedron, angles 79 to 101°]", "Bi2": "6 O (2 at 2.32, 2 at 2.35 and 2 at 2.42 Å) [BiO₆ octahedron, angles 75 to 105°]", "Bi3": "5 O (4 at 2.12 to 2.40 and 1 at 2.73 Å) [2 more O at 3.23 to 3.30 Å]", "Bi4": "7 O at 2.22 to 3.00 Å", "O1": "4 Bi (3 at 2.15 to 2.40 and 1 at 3.00 Å)", "O2": "4 Bi (1 at 2.12 and 3 at 2.42 to 2.58 Å)", "O3": "3 Bi (1 at 2.05, 1 at 2.32 and 1 at 2.86 Å, the nearest two 135° apart)", "O4": "3 Bi (1 at 2.17, 1 at 2.26 and 1 at 2.27 Å)", "O5": "4 Bi (3 at 2.22 to 2.35 and 1 at 2.73 Å)"}, "shortest_distances_of_other_pairs_Å": {"Bi–Bi": 3.44}, "lowest_mixture_of_other_formulas": [{"formula": "Bi4O7", "space_group": "P-1", "share_of_atoms": 0.688, "formation_energy_eV_per_atom": -1.197, "structure_is_from": "the Materials Project"}, {"formula": "Bi2O3", "space_group": "P2_1/c", "share_of_atoms": 0.312, "formation_energy_eV_per_atom": -1.284, "structure_is_from": "the Materials Project"}], "energy_above_that_mixture_meV_per_atom": 64}, "structure": {"cell": {"a": 5.748, "b": 6.689, "c": 8.087, "alpha": 69.87, "beta": 89.49, "gamma": 67.78}, "sites": [["Bi", "1a", 0, 0, 0], ["Bi", "1b", 0, 0, 0.5], ["Bi", "2i", 0.2915, 0.4031, 0.1604], ["Bi", "2i", 0.3288, 0.3581, 0.6457], ["O", "2i", 0.0712, 0.3017, 0.9735], ["O", "2i", 0.096, 0.3402, 0.3839], ["O", "2i", 0.1451, -0.0024, 0.768], ["O", "2i", 0.3573, 0.7228, 0.1444], ["O", "2i", 0.3922, 0.6845, 0.5502]], "relaxed_in": "r²SCAN", "before_relaxation": {"source": "a calculated one from the Alexandria database", "space_group": "P-1", "cell": {"a": 5.778, "b": 6.752, "c": 8.173, "alpha": 70.18, "beta": 89.53, "gamma": 67.5}, "sites": [["Bi", "1a", 0, 0, 0], ["Bi", "1b", 0, 0, 0.5], ["Bi", "2i", 0.2977, 0.3997, 0.1627], ["Bi", "2i", 0.3228, 0.3587, 0.6453], ["O", "2i", 0.0714, 0.3011, 0.9768], ["O", "2i", 0.0938, 0.3401, 0.3871], ["O", "2i", 0.1496, 0.0078, 0.7628], ["O", "2i", 0.3665, 0.7201, 0.137], ["O", "2i", 0.3965, 0.6864, 0.5528]]}}, "notes_on_the_results": {"notes": ["Through its 5 to 7 O, each Bi shares edges with 4 to 8 Bi, and corners with 3 to 8 Bi.", "Another structure of this formula, one from the Materials Project in space group C2/m, lies 6 meV per atom above the crystal.", "No moments survive from a start with parallel spins.", "The band gap is indirect, from the zone-boundary point k = (0.5, 0, 0) to a point near k = (−0.19, 0.28, 0.4). The least direct gap lies at a point near k = (−0.43, 0.12, 0.37). Here k is in the reciprocal axes of the conventional cell."]}, "run_times": {"relaxation_and_ground_state": ["The learned potential PET-MAD, first guess at the structure, which DFT may not use (16 atoms): 10 s on 4 vCPUs (Intel Xeon).", "r²SCAN single point, 2 runs (16 atoms): 6 s (48 k-points, spin-polarised) and 8 s (160 k-points) on 16 vCPUs (AMD EPYC).", "r²SCAN single point (16 atoms, 24 k-points): 10 s on 4 vCPUs (AMD EPYC).", "r²SCAN relaxation (16 atoms, 48 k-points, 10 steps): 16 s on 16 vCPUs (AMD EPYC).", "r²SCAN single point with band energies, 2 runs (16 atoms, 48 k-points): 10 s (bands at 155 k-points) and 11 s (bands at 60 k-points) on 16 vCPUs (AMD EPYC).", "r²SCAN single point with band energies (16 atoms, 48 k-points, bands at 15 k-points): 13 s on 4 vCPUs (AMD EPYC).", "r²SCAN+SOC single point with band energies (16 atoms, 24 k-points, bands at 13 k-points): 14 s on 16 vCPUs (AMD EPYC).", "Together these used 20 vCPU-minutes."]}}